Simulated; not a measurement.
{"formula": "CsCdMoF6", "space_group": "Imma", "property": "refractive index and optical absorption", "method": {"name": "r²SCAN+U by independent particles, moved to HSE06's gap, without excitons, local fields, phonons or spin–orbit coupling", "program": "dft", "known_error": "We have no test on magnets, and in our tests on 54 other crystals with direct gaps over 1.2 eV, it missed the refractive index measured below the gap by 3% on average."}, "notes": ["In a magnet one shift for all transitions is crude, and those within an ion's own shell, which colour many such crystals, are missing.", "The onsets share the error of HSE06's gap. In our one test on a magnet of a 4d or 5d metal HSE06's gap was about 2 eV wider than the measured one, and in 44 magnetic insulators of 3d metals it missed by 0.7 eV on average.", "The remaining notes are on the crystal's structure and ground state.", "The gap in r²SCAN+U may be too narrow, but a U on Mo or W can also open a gap in a crystal that is really a metal.", "r²SCAN+U can choose the wrong magnetic order, or give one to a crystal that really has none."], "caution": "Some of these results are doubtful; see the notes after them.", "structure": {"cell": {"a": 7.802, "b": 7.828, "c": 11.139}, "sites": [["Cs", "4e", 0, 0.25, 0.6156], ["Cd", "4c", 0.25, 0.25, 0.25], ["Mo", "4a", 0, 0, 0], ["F", "4e", 0, 0.25, 0.3366], ["F", "4e", 0, 0.25, 0.9381], ["F", "16j", 0.1918, 0.0355, 0.1234]], "relaxed_in": "r²SCAN+U (U = 2.7 eV on Mo)", "starting_structure": "a calculated one from the Alexandria database"}, "values": {"refractive_index_at_long_wavelengths": 1.53, "electronic_permittivity": 2.35, "refractive_index_at_589_nm": 1.55, "refractive_index_at_589_nm_by_polarisation": {"along a": 1.55, "along b": 1.54, "along c": 1.55}, "birefringence_at_long_wavelengths": 0.01, "birefringence_at_589_nm": 0.011, "abbe_number": 55, "onset_of_direct_absorption_at_1_per_μm_eV": 5.24, "onset_above_band_gap_eV": 1.89, "onset_of_direct_absorption_at_10_per_μm_eV": 6.77, "direct_absorption_at_589_nm_per_μm": 0, "efficiency_of_an_ideal_solar_cell_0.5_μm_thick_by_direct_absorption_percent": 0.0}, "ground_state": {"method": "r²SCAN+U", "program": "dft", "energy_above_hull_meV_per_atom": 18, "magnetic_order": "antiferromagnetic"}, "notes_on_the_results": {"notes": ["Every transition is moved up by 0.09 eV, which makes the least direct gap 3.36 eV, as in HSE06. That is also its band gap, to within 0.02 eV.", "The transition across r²SCAN+U's least direct gap, at Γ, is forbidden or nearly so: its Kane energy 2|p|²/m is under 0.01 eV. No transition at that point up to 3.0 eV higher has a mean Kane energy of 1 eV.", "Direct absorption that is under 1 per μm, but can still matter in a thick piece, begins at the least direct gap of 3.36 eV.", "Some polarisation reaches 1 per μm at 4.96 eV, but from 5.75 to 6.32 eV none does, and only at 6.37 eV do they all. By axis, it is first reached at 6.33 eV along a, 4.96 eV along b and 6.37 eV along c. In between, the strongest absorption falls back to 0.23 per μm, at 5.80 eV.", "Up to 10 eV, the mean ε₂, smoothed by 0.1 eV, has peaks of 0.15 at 5.3 eV and 2.0 at 8.8 eV.", "A weaker band lies below the main absorption, and the onset at 1 per μm may be either's."]}, "run_times": {"this_property": ["HSE06 single point with band energies (18 atoms, 16 k-points, bands at 2 k-points, spin-polarised): 33 s on 16 vCPUs (Intel Xeon).", "PBEsol+U single point (18 atoms, 2×2×2 k-mesh, spin-polarised): 9 s on 4 vCPUs (Intel Xeon).", "HSE06 single point (18 atoms, 16 k-points, spin-polarised): 24 s on 16 vCPUs (Intel Xeon).", "r²SCAN+U single point with independent-particle optics (18 atoms, 5×5×5 k-mesh, 162 bands, k·p interpolation between the k-points, spin-polarised): 76 s on 16 vCPUs (Intel Xeon).", "r²SCAN+U single point with independent-particle optics (18 atoms, 5×5×5 k-mesh, 1 k-point for the optics, 42 empty bands, spin-polarised): 83 s on 16 vCPUs (Intel Xeon).", "Together these used 58 vCPU-minutes."]}}